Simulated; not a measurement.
{"formula": "LaScZn2", "space_group": "Fm-3m", "property": "magnetic ground state among collinear orders", "method": {"name": "r²SCAN", "program": "dft", "known_error": "On metals with no moment on V to Ni or in an f shell in our tests, it told rightly whether a magnet has a net moment or is an antiferromagnet in 4 of 7, gave moments to 7 of 18 that have no magnetic order, and made weak magnets' moments several times too large. Its competing phases and elements may have used any of our builds. Put on one zero, their energies agreed within 0.13 meV per atom in nine of ten, but about one magnetic run in fifty ended in another state."}, "notes": ["The moments are spins alone, and a site's is that within a sphere whose radius is about 0.4 of its atom's shortest bond.", "The polarisation is averaged over about 0.1 eV."], "caution": "Some of these results are doubtful; see the notes after them.", "values": {"magnetic_order": "ferromagnetic", "kind_of_order_is_decided_in_this_method": false, "net_moment_μB_per_formula_unit": 0.45, "magnetisation_T": 0.058, "site_moments_μB": {"La": 0.06, "Sc": 0.16}, "spin_polarisation_at_fermi_level_percent": 15, "list_of_orders": [{"order": "parallel spins (0.1 μB on Sc)", "energy_meV_per_magnetic_atom": 0}, {"order": "no moments", "energy_meV_per_magnetic_atom": 3.0}]}, "structure": {"cell": {"a": 7.14}, "sites": [["La", "4a", 0, 0, 0], ["Sc", "4b", 0.5, 0.5, 0.5], ["Zn", "8c", 0.25, 0.25, 0.25]], "relaxed_in": "r²SCAN", "starting_structure": "a calculated one from the Alexandria database"}, "ground_state": {"method": "r²SCAN", "program": "dft", "energy_above_hull_meV_per_atom": 74}, "notes_on_the_results": {"notes": ["By their coarse meshes of k-points, the list's energies can be several meV off.", "The magnetic order is undecided, since the lowest states are too close to rank with confidence. One of them has no moments, and the values are for another. DFT often gives a metal weak moments that the real one lacks, so this one's may not be real.", "This is the lowest state found from six collinear starts. The list's distances and energies, per Sc, are from rougher runs with fewer k-points, on the structure relaxed from parallel spins. With the two compared states relaxed and with the full k-points, the best other state lies 3.8 meV per Sc higher."]}}